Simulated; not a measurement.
{"formula": "Ca2Rh5Ga2Ge", "space_group": "P4/mbm", "property": "electric field gradients and quadrupole couplings", "method": {"name": "r²SCAN", "program": "dft", "known_error": "In our tests on 74 crystals, 83 quadrupole couplings of various elements lay typically 10% from the measured ones, and within 25% four times in five, though small ones can be far off."}, "notes": ["The gradients are for atoms at rest. Vzz is the tensor's principal value of largest size. A coupling is the size of eQVzz/h, for the isotope's tabulated quadrupole moment Q (Stone, IAEA, INDC(NDS)-0833, 2021). A site's number counts its element's sites in the structure's order."], "caution": "Some of these results are doubtful; see the notes after them.", "structure": {"cell": {"a": 10.142, "c": 3.161}, "sites": [["Ca", "4g", 0.1713, 0.6713, 0], ["Rh", "2c", 0, 0.5, 0.5], ["Rh", "8j", 0.0633, 0.1932, 0.5], ["Ga", "4g", 0.3698, 0.8698, 0], ["Ge", "2a", 0, 0, 0]], "relaxed_in": "r²SCAN", "starting_structure": "a calculated one from the Alexandria database"}, "values": {"sites": {"Ca": {"Vzz_1e21_V_per_m2": 3.45, "asymmetry": 0.95, "isotope": "43Ca", "quadrupole_coupling_size_MHz": 3.41, "highest_NQR_line_MHz": 0.658}, "Rh1": {"Vzz_1e21_V_per_m2": 4.47, "asymmetry": 0.09}, "Rh2": {"Vzz_1e21_V_per_m2": -3.23, "asymmetry": 0.68}, "Ga": {"Vzz_1e21_V_per_m2": 1.01, "asymmetry": 0.17, "Vzz_axis": "along c", "isotope": "69Ga", "quadrupole_coupling_size_MHz": 4.16, "highest_NQR_line_MHz": 2.09}, "Ge": {"Vzz_1e21_V_per_m2": 7.2, "asymmetry": 0.0, "isotope": "73Ge", "quadrupole_coupling_size_MHz": 34.1, "highest_NQR_line_MHz": 5.69}}}, "ground_state": {"method": "r²SCAN", "program": "dft", "energy_above_hull_meV_per_atom": 63, "magnetic_order": "none"}, "notes_on_the_results": {"notes": ["By Löwdin's projections, Ga's p orbital along the axis of Vzz holds 0.72 electrons, and the two across it 0.80 each on average. These counts move charge from anions to cations, so they compare only between sites with like neighbours, and to about 0.03 electron. In our tests an imbalance of under 0.2 electron followed the gradient poorly.", "At Ca, Rh1, Rh2 and Ge, a coarser mesh of k-points may change the gradient by up to a quarter, or by 0.04 × 10²¹ V/m² where it is small.", "Where the asymmetry is near 1, Vzz's sign and axis say little."]}, "run_times": {"this_property": ["r²SCAN single point with electric field gradients, 2 runs (20 atoms): 14 s (600 k-points) and 20 s (288 k-points) on 16 vCPUs.", "r²SCAN single point (20 atoms, 288 k-points): 26 s on 16 vCPUs (Intel Xeon).", "Together these used 16 vCPU-minutes."]}}